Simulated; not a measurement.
{"formula": "Ba2BiSbO6", "space_group": "Pn-3", "property": "orbital make-up of the electronic states", "method": {"name": "r²SCAN, with Löwdin's projections of the states", "program": "our DFT code", "known_error": "In our tests on 61 crystals, our DFT code and VASP agreed within 0.05 eV on a centre and 1 point on a share nine times in ten, but another choice of orbitals often changes a share by 10 to 60% of itself, and typically moves a centre by 0.1 eV, or by 0.3 for an early metal's d and 0.7 for a metal's p."}, "notes": ["Our DFT code projects the states on free atoms' orbitals, made orthogonal by Löwdin's method, and our own script averages over energy, so counts and shares are approximate.", "A shell's centre is the mean energy of the middle 80% of its filled states, over all its element's atoms, and its marks are the means around their 10% and 90% points. Its count includes its share of the bonds, so a formally empty shell has one too.", "What a shell has below the lowest energy that is counted, as in the 2s bands of N, O and F, is left out, so its count can be short.", "Energies are from the valence-band top, and states are counted down to −12 eV, or −17 for Ba 5p, Bi 6s and Sb 5s. A shell may have gaps between its marks, so its centre is a mean and needn't be a level. Weight in a distant band can pull a mark far out, and the centre too.", "The shares of the highest filled and the lowest empty state are means over any states that are degenerate with them. Those within 0.3 eV can differ, since a flatter band nearby can outweigh that state.", "The rest of the states lies in shells that aren't named, such as most elements' outer s, or in no orbital, as between the atoms. Most metals' empty p shells aren't projected on, so their neighbours' counts and shares take in part of that weight.", "The empty d shell of Ba is projected on for the shares, and not for the counts.", "The d shell of Ba is wide enough to take in part of the neighbours' states, so its weight in the filled states can be too high.", "These states are calculated without spin–orbit coupling, which would split Ba 5p, Bi 6p and Sb 5p.", "The remaining notes are on the crystal's structure and ground state.", "With spin–orbit coupling a gap in r²SCAN is usually too narrow, so it needn't be nearer the real one than the gap without."], "caution": "The crystal's structure or ground state is in some doubt; see the notes after the results.", "values": {"filled_shells": {"Ba 5p": {"electrons_per_atom": 5.9, "centre_eV": -11.96, "lower_mark_eV": -12.1, "upper_mark_eV": -11.6}, "Bi 6s": {"electrons_per_atom": 1.7, "centre_eV": -8.1, "lower_mark_eV": -11.0, "upper_mark_eV": -0.6}, "Bi 6p": {"electrons_per_atom": 1.2, "centre_eV": -4.81, "lower_mark_eV": -7.4, "upper_mark_eV": -2.7}, "Sb 5s": {"electrons_per_atom": 0.7, "centre_eV": -8.41, "lower_mark_eV": -10.8, "upper_mark_eV": -5.1}, "Sb 5p": {"electrons_per_atom": 1.1, "centre_eV": -5.12, "lower_mark_eV": -7.0, "upper_mark_eV": -2.8}, "O 2p": {"electrons_per_atom": 5.2, "centre_eV": -2.82, "lower_mark_eV": -5.9, "upper_mark_eV": -1.5}}, "shares_within_0.3_eV_of_the_valence_band_top_percent": {"O 2p": 72, "Bi 6s": 22, "Sb 5p": 1, "the rest": 4}, "shares_within_0.3_eV_of_the_conduction_band_bottom_percent": {"Bi 6p": 40, "Sb 5s": 23, "O 2p": 17, "Ba 5d": 2, "Sb 5p": 1, "the rest": 18}, "shares_of_the_highest_filled_state_percent": {"O 2p": 73, "Bi 6s": 23, "Sb 5s": 1, "the rest": 3}, "shares_of_the_lowest_empty_state_percent": {"Bi 6p": 42, "Sb 5s": 24, "O 2p": 15, "Ba 5d": 1, "the rest": 18}}, "structure": {"origin_choice": 2, "cell": {"a": 8.575}, "sites": [["Ba", "2a", 0.25, 0.25, 0.25], ["Ba", "6d", 0.25, 0.75, 0.75], ["Bi", "4b", 0, 0, 0], ["Sb", "4c", 0.5, 0.5, 0.5], ["O", "24h", 0.0142, 0.5153, 0.7682]], "relaxed_in": "r²SCAN", "starting_structure": "a calculated one from the Materials Project"}, "ground_state": {"method": "r²SCAN", "program": "our DFT code", "energy_above_hull_meV_per_atom": 6, "magnetic_order": "none"}, "notes_on_the_results": {"notes": ["The highest energy at which Ba 5p holds most of the states is −11.77 eV, with no empty range between that and the next filled states.", "The remaining notes are on the crystal's structure and ground state.", "The crystal lies 6 meV per atom above another structure of this formula, a measured one (COD 2100574) in space group R-3.", "The ground state's band edges weren't searched for again with spin–orbit coupling, so its gap with that may be too wide.", "Without spin–orbit coupling, a wide gap in r²SCAN of an oxide of Bi is typically within about 10% of the measured edge of absorption."]}, "run_times": {"this_property": ["Our DFT code, r²SCAN single point with density of states, 2 runs (40 atoms, 3×3×3 k-mesh, 7×7×7 k-mesh for the density of states): 54 to 68 s each on 16 vCPUs (Intel Xeon).", "Of these, the runs added for the analysis of the shells (methods run: r²SCAN) used 18 vCPU-minutes.", "Of these, the runs added for the analysis of the band edges (methods run: r²SCAN) used 14 vCPU-minutes.", "A calculation may also rest on runs that weren't added for it."]}}